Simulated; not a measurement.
{"formula": "LaSbS2Br2", "space_group": "P2_1/c", "property": "the gap in a hybrid whose share of exact exchange follows the crystal's screening", "method": {"name": "a dielectric-dependent hybrid, starting from the crystal as relaxed in r²SCAN+rVV10", "program": "dft", "run_in": "DD-r²SCANH with spin–orbit coupling", "in_general": "DD-r²SCANH is r²SCAN with a share 1/ε∞ of exact exchange at every range. Elements beyond Ni bring spin–orbit coupling, except beside some lanthanides. Zero-point motion, narrowing wide gaps by up to 1 eV, is omitted. Allowing for both, over 39 solids (Riemelmoser et al., 2026, Nat. Commun. 17, 8323) its mean error was 0.1 eV for gaps under 4.5 eV and 0.4 above. HSE06 rivals it only below 2 eV. The DFT code gives the permittivity and the levels, and our own scripts find the band edges among them.", "caveats": ["This hybrid has no fitted number, but its authors chose r²SCAN as its base by agreement with measured band gaps, and this crystal may have been among those compared."]}, "caution": "Some of these results are doubtful; see the notes after them.", "values": {"band_gap_by_DD-r²SCANH_in_eV": 3.42, "excess_of_the_least_direct_gap_over_the_band_gap_by_DD-r²SCANH_in_eV": 0.05, "electronic_permittivity_by_r²SCAN": 5.54}, "structure": {"cell": {"a": 8.796, "b": 9.226, "c": 17.235, "beta": 104.43}, "sites": [["La", "4e", 0.1125, 0.1307, 0.2354], ["La", "4e", 0.3775, 0.6239, 0.256], ["Sb", "4e", 0.2277, 0.6584, 0.9462], ["Sb", "4e", 0.2328, 0.0464, 0.9569], ["S", "4e", 0.0287, 0.6498, 0.4492], ["S", "4e", 0.1613, 0.6699, 0.8017], ["S", "4e", 0.1644, 0.0703, 0.8121], ["S", "4e", 0.4262, 0.6481, 0.4483], ["Br", "4e", 0.0532, 0.617, 0.1261], ["Br", "4e", 0.3375, 0.5668, 0.6573], ["Br", "4e", 0.3419, 0.1801, 0.6647], ["Br", "4e", 0.4223, 0.1208, 0.3685]], "relaxed_in": "r²SCAN+rVV10", "starting_structure": "a measured one from the Crystallography Open Database"}, "notes_on_the_results": {"notes": ["The DFT code calculated the crystal as relaxed in r²SCAN+rVV10, with no atom moved, in the dielectric-dependent hybrid DD-r²SCANH, which here is r²SCAN with 18.1% exact exchange at every range.", "That share is the inverse of the electronic permittivity, which by perturbation theory in r²SCAN is 5.54, the mean of the principal values 5.39, 5.46 and 5.77.", "Band gap in DD-r²SCANH, with spin–orbit coupling: 3.42 eV, indirect, from a point near k = (0.47, 0.21, 0.14) to a point near k = (0.25, 0, −0.5). At their nearest, the two edges' k-points lie 0.23 Å⁻¹ apart. The least direct gap is 3.47 eV, at a point near k = (0.39, 0, −0.61). Without the coupling the band gap is 3.49 eV. Here k is in the reciprocal axes of the conventional cell.", "This crystal may have f levels at a band edge. None of the solids behind this hybrid's stated error does, so its error here may be larger."]}, "run_times": {"this_calculation": ["r²SCAN DFPT permittivity and Born charges with their ground state (48 atoms, 12 k-points, further k-points of its own for the field's response): 2.5 min on 16 vCPUs (AMD EPYC).", "r²SCAN-based global hybrid single point with band energies (48 atoms, 4 k-points, bands at 9 k-points): 16 min on 32 vCPUs (AMD EPYC).", "r²SCAN+SOC single point with band energies (48 atoms, 9 k-points, with a search for the band edges over many further k-points): 65 s on 16 vCPUs (AMD EPYC).", "r²SCAN-based global hybrid+SOC single point with band energies (48 atoms, 4 k-points, bands at 5 k-points): 3.8 h on 16 vCPUs (AMD EPYC).", "Together these used 70 vCPU-hours."]}}